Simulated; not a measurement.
{"formula": "La2PdScO6", "space_group": "C2/m", "property": "Bader charges", "method": {"name": "r²SCAN, with Bader's analysis of the density", "program": "our DFT code", "known_error": "In our tests on over 100 crystals, our DFT code's and VASP's mean charges of an element differed by 0.01 e in the median, and by about 0.3 e at most, in perchlorates, where our DFT code's match a calculation with all the electrons."}, "notes": ["A Bader charge is not an oxidation state: in a salt it's usually smaller, and in an alloy it also counts how the atoms share the space.", "Our own script averages the atoms' charges, and gives any maximum of the density on a bond between two like atoms of a non-metal or metalloid to those atoms.", "The remaining notes are on the crystal's structure and ground state.", "r²SCAN can choose the wrong magnetic order, or give one to a crystal that really has none."], "caution": "The crystal's structure or ground state is in some doubt; see the notes after the results.", "structure": {"cell": {"a": 10.051, "b": 5.572, "c": 5.657, "beta": 123.13}, "sites": [["La", "4i", 0.2538, 0, 0.7693], ["Pd", "2a", 0, 0, 0], ["Sc", "2d", 0, 0.5, 0.5], ["O", "4i", 0.263, 0, 0.3677], ["O", "8j", 0.0613, 0.2477, 0.8151]], "relaxed_in": "r²SCAN", "starting_structure": "a calculated one from the Alexandria database"}, "values": {"mean_charges_e": {"La": 2.14, "Pd": 1.25, "Sc": 2.05, "O": -1.26}, "mean_basin_volumes_Å3": {"La": 18.4, "Pd": 12.2, "Sc": 8.0, "O": 12.6}}, "ground_state": {"method": "r²SCAN", "program": "our DFT code", "energy_above_hull_meV_per_atom": 66, "magnetic_order": "antiferromagnetic"}, "notes_on_the_results": {"notes": ["The remaining notes are on the crystal's structure and ground state.", "Without a U, the gap in r²SCAN of a compound with moments on an open d shell can be several times too narrow."]}, "run_times": {"this_property": ["Our DFT code, r²SCAN single point with Bader charges (20 atoms, 168 k-points, spin-polarised): 67 s on 16 vCPUs (AMD EPYC)."]}}